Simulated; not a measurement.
{"step": "Hf(HN(CH3)2)(N(CH3)2)2(NH)* → Hf(N(CH3)2)2(NH)* + HN(CH3)2*", "face": "HfN(100)", "about": "Part of a network of reactions for the thermal atomic layer deposition of HfN on itself. The slab was cut from the crystal at rev-vdW-DF2's lattice (a = 4.529 Å), and is 6.9 Å thick, with its lowest 50% of atoms held and Hf and N outermost. In rev-vdW-DF2 it had the lowest surface energy of 6 endings with the film's own formula, of 6 low-index faces that aren't polar, each in its smallest cell. In rev-vdW-DF2's tests of this slab with Cl, CO and an adatom, a finer k-mesh than the energies' moved an energy of adsorption by up to 0.02 eV (1.1%), a wider cell (where the site was the same) by 0.01 eV (0.6%), and more held layers by 0.07 eV (3.0%), where the percentages are of those energies' mean size. Its low work function can bring the program's warning of density in the vacuum, but 7.5 Å more vacuum moved the energies of NH₃, NH₂ and Br by at most 0.001 eV (0.1% of their binding). Vibrations are taken on a rigid slab, so by the reduced mass the stretch of a bond to one of its N, other than H's, can be a quarter or more too low.", "method": "Plane-wave PAW DFT in our DFT code. rev-vdW-DF2 made the structures and vibrations, from starts that learned potentials proposed, and r²SCAN+rVV10, optB88-vdW and RPBE are single points on those structures. optB88-vdW is close kin to rev-vdW-DF2, so their agreement shows little, and RPBE has no dispersion, so it binds large fragments too weakly. A star marks what is adsorbed. Each fragment is alone in its cell on a clean face, where a film that grows is crowded and rough. Energies are electronic, with no zero-point energy unless they say so. The slab is Hf60N60, with its lowest 60 atoms held, in a cell of 1.54 nm² by 27.5 Å, with a dipole correction. Its k-mesh is 2×2 shifted for structures and 3×3 shifted for energies, which are extrapolated from a Gaussian smearing of 0.2 eV. Each energy had a search for lower electronic states. rev-vdW-DF2's also tested for a magnet, and the other methods have spin only where it found one. Wavenumbers are with the slab held still, so by the reduced mass the stretch of a bond to one of its atoms is too low, by up to about half where that atom is much the lighter. Reactants and products are each at their lowest found, and apart, from runs that aren't among those timed here. Atoms count as bonded within 1.22 times the sum of their covalent radii plus 0.1 Å, and hollows of different stacking aren't told apart.", "search": "The learned potential PET-MAD began 36 scans and 80 guesses with the bonds half made, and refined the lowest, which it also tried at 24 other places. Another learned potential climbed from 32 copies of the lowest tops. DFT tried 1 of the lowest paths, and a lower one may exist. Moves between sites and conformers are taken to be faster than the step. One calculator jumped between all these structures, which is the likely cause of any warning on its trajectory's energy.", "known_errors": ["Against 15 barriers of small molecules on Ru, Rh, Ir and NiAl, derived from measurements (three are those of functionals that match molecular beams, one of them RPBE), the mean absolute error was 0.41 eV (46% of the mean size) in rev-vdW-DF2, 0.50 (55%) in r²SCAN+rVV10, 0.35 (39%) in optB88-vdW and 0.16 (18%) in RPBE. On average rev-vdW-DF2 put the 7 from the gas 0.56 eV (77%) too low, the 5 splittings on the surface 0.29 eV (31%) too low and the 3 recombinations 0.28 eV (22%) too high. In rev-vdW-DF2, 29 differences between them of over 0.2 eV (0.87 on average) were 58% off, and 86% had the right sign. So rev-vdW-DF2 missed our pass mark (0.2 eV and 25%, with differences under 50% off and 85% right in sign). RPBE met it. Trends between faces are barely tested. No measured case had a halogen, a precursor or a large ligand, or was on Mo or a silicide.", "In all 26 whole reactions that were checked against tabulated enthalpies (of metal halides, carbonyls and RuO₄), all four methods put the way from the gaseous precursor to the film too far uphill, by a mean 1.6 to 1.9 eV a molecule (47% to 57% of the mean size). Their spread doesn't show this error, and how it's shared among the steps is unknown.", "A random 162 steps were searched again on PET-MAD alone, about three times as hard and from another seed. In rev-vdW-DF2 its top was over 0.1 eV lower (about 14% of a typical barrier) in 24, and that much higher in 11. Only 10 of the lower ones were converged saddles that lead to the products, and those were at most 0.5 eV lower.", "As a test of the program alone, VASP made r²SCAN+rVV10 single points on the same structures for 1099 steps of smaller fragments without spin. Its barriers differed from our DFT code's by a mean 0.004 eV (0.6% of their mean size), and by at most 0.03."], "outcome": "The top is a saddle that was converged on DFT's forces, with a negative curvature along its mode. DFT relaxations from its two sides gave the structures before and after it. Those could stop at 0.05 eV/Å, so either may be a shelf and no true minimum.", "top_above_the_reactants_eV": {"rev-vdW-DF2": 1.09, "r²SCAN+rVV10": 1.17, "optB88-vdW": 1.1, "RPBE": 1.29, "range": "0.20 eV, 17% of their mean size (0.08 eV without RPBE)"}, "reaction_energy_eV": {"rev-vdW-DF2": 0.07, "r²SCAN+rVV10": -0.01, "optB88-vdW": 0.05, "RPBE": 0.18, "range": "0.19 eV, of values near zero (0.08 eV without RPBE)", "signs": "too near zero to tell"}, "rates": {"about": "By transition-state theory, at kT/h over the highest in free energy of the top and the two sides, with no tunnelling, diffusion or count of equivalent paths. Where two fragments meet, a constant is per site, and is to be multiplied by both coverages. The adsorbate's atoms vibrate harmonically on a rigid slab, with imaginary modes and those under 50 cm⁻¹ raised to that, which understates the entropy of what is loosely bound.", "°C": [200, 300, 400], "forward": {"rev-vdW-DF2_zero_point_change_to_the_top_eV": -0.02, "rev-vdW-DF2_prefactor_over_the_top_at_300_°C_per_s": "6.5e+12", "log10_rate_constant_per_s": {"rev-vdW-DF2": [1.5, 3.5, 4.9], "r²SCAN+rVV10": [0.6, 2.7, 4.2], "optB88-vdW": [1.3, 3.4, 4.8], "RPBE": [-0.7, 1.7, 3.4], "range": [2.2, 1.8, 1.5], "range_without_RPBE": [0.9, 0.8, 0.7]}}, "backward": {"rev-vdW-DF2_zero_point_change_to_the_top_eV": -0.01, "rev-vdW-DF2_prefactor_over_the_top_at_300_°C_per_s": "3.5e+12", "log10_rate_constant_per_s": {"rev-vdW-DF2": [1.8, 3.7, 5.0], "r²SCAN+rVV10": [0.1, 2.2, 3.8], "optB88-vdW": [1.5, 3.5, 4.8], "RPBE": [0.9, 2.9, 4.4], "range": [1.7, 1.5, 1.2], "range_without_RPBE": [1.7, 1.5, 1.2]}}}, "in_rev-vdW-DF2": {"apart": {"Hf(HN(CH3)2)(N(CH3)2)2(NH)*": "Hf to 4 Hf and 1 N; N to 1 Hf (×3)", "Hf(N(CH3)2)2(NH)*": "Hf to 4 Hf and 1 N; N to 1 Hf (×3)", "HN(CH3)2*": "N to 1 Hf"}, "along_the_path": {"before": {"eV_against_the_top_on_the_structures_mesh": -0.57, "parting_Hf1–N6_Å": 2.4, "bonded": "Hf to 4 Hf and 1 N; N to 1 Hf (×3)"}, "top": {"eV_against_the_top_on_the_structures_mesh": 0.0, "parting_Hf1–N6_Å": 3.14, "bonded": "Hf to 4 Hf and 1 N; N to 1 Hf (×3)"}, "after": {"eV_against_the_top_on_the_structures_mesh": -0.18, "parting_Hf1–N6_Å": 3.44, "bonded": "Hf to 4 Hf and 1 N; N to 1 Hf (×4)"}}, "at_the_top": {"bonds_to_the_slab_Å": {"Hf1–N(s)": [2.1], "Hf1–Hf(s)": [3.0, 3.11, 3.15, 3.46], "N16–Hf(s)": [2.41], "N25–Hf(s)": [2.39], "N30–Hf(s)": [2.18]}, "own_bonds_Å": {"C2–N6": 1.47, "N6–C8": 1.47, "Hf1–N16": 2.29, "C12–N16": 1.47, "N16–C17": 1.47, "Hf1–N25": 2.18, "C21–N25": 1.47, "N25–C26": 1.47, "Hf1–N30": 2.01}, "bader_charge_e": -0.66, "bader_charges_e": {"Hf1": 1.99, "C2": 0.33, "N6": -1.03, "C8": 0.32, "C12": 0.3, "N16": -1.22, "C17": 0.32, "C21": 0.3, "N25": -1.21, "C26": 0.3, "N30": -1.47}, "work_function_eV": {"clean": 2.87, "with_it": 2.27}, "d_band_centre_of_the_bonded_atoms_when_clean_eV": 1.44, "largest_move_of_a_slab_atom_Å": 0.24, "wavenumbers_cm-1": "53i 58 62 77 80 92 104 111 130 131 152 161 168 175 188 192 219 230 234 242 251 265 308 321 329 346 370 389 396 441 464 493 514 588 618 864 898 905 968 979 1014 1020 1042 1065 1070 1083 1087 1090 1109 1115 1148 1193 1199 1203 1361 1365 1373 1380 1385 1394 1398 1404 1409 1412 1420 1421 1430 1433 1438 1444 1446 1458 1467 2758 2776 2842 2851 2860 2862 2875 2882 2884 2885 2909 2954 2979 3001 3008 3018 3030 3057 3252 3402", "structure_Å": "Hf1 0.00 0.00 2.13; C2 -1.53 -1.88 4.21; H3 -1.03 -2.77 4.60; H4 -0.77 -1.08 4.16; H5 -2.29 -1.54 4.94; N6 -2.12 -2.19 2.90; H7 -2.63 -1.35 2.56; C8 -3.06 -3.31 3.09; H9 -3.77 -3.12 3.92; H10 -3.63 -3.50 2.17; H11 -2.49 -4.23 3.30; C12 2.94 -1.25 3.01; H13 3.38 -0.36 2.56; H14 3.66 -2.09 2.85; H15 2.86 -1.09 4.11; N16 1.64 -1.58 2.39; C17 1.28 -2.90 2.91; H18 2.04 -3.67 2.61; H19 0.31 -3.23 2.53; H20 1.26 -2.91 4.02; C21 0.19 3.04 2.86; H22 0.63 4.02 2.54; H23 0.19 3.05 3.96; H24 -0.85 2.97 2.51; N25 0.99 1.93 2.32; C26 2.35 2.11 2.85; H27 2.71 3.14 2.64; H28 2.39 1.97 3.95; H29 3.05 1.41 2.39; N30 -1.88 0.71 2.25; H31 -2.63 0.94 2.90; Hf(s) -2.16 0.94 0.10; Hf(s) 1.03 1.76 -0.06; Hf(s) -1.38 -2.26 -0.09; Hf(s) 1.80 -1.46 -0.01; N(s) -0.16 -0.25 0.05"}}, "notes": ["Whatever has over nine atoms other than H is in a wider cell than the rest. Each energy is taken against its own cell's clean slab."], "run_times": ["a search for a fragment's poses with the learned potential PET-MAD (151 atoms): 1,645 s on 16 vCPUs (AMD EPYC).", "a search for a step's saddles with the learned potential PET-MAD (151 atoms): 3,075 s on 16 vCPUs (Intel Xeon).", "rev-vdW-DF2 search for a saddle and its ends in our DFT code, with the learned potential PET-MAD choosing the steps (151 atoms): 1,675 s on 16 vCPUs (AMD EPYC).", "rev-vdW-DF2 relaxation of a slab in our DFT code (120 atoms): 125 s on 16 vCPUs (AMD EPYC).", "a run of our DFT code that needed more memory, 2 runs (120 to 151 atoms): 345 to 360 s each on 16 vCPUs (AMD EPYC).", "rev-vdW-DF2 single point on a slab in our DFT code, with a search for lower electronic states, 2 runs (120 to 151 atoms): 532 to 1,102 s each on 32 vCPUs (AMD EPYC, Intel Xeon).", "r²SCAN+rVV10 single point on a slab in our DFT code, with a search for lower electronic states, 2 runs (120 to 151 atoms): 733 to 994 s each on 16 vCPUs (AMD EPYC, Intel Xeon).", "optB88-vdW single point on a slab in our DFT code, with a search for lower electronic states, 2 runs (120 to 151 atoms): 323 to 468 s each on 16 vCPUs (Intel Xeon).", "RPBE single point on a slab in our DFT code, with a search for lower electronic states, 2 runs (120 to 151 atoms): 209 to 226 s each on 16 vCPUs (AMD EPYC, Intel Xeon).", "rev-vdW-DF2 single point on a slab in our DFT code, with a search for lower electronic states (120 atoms): 122 s on 16 vCPUs (AMD EPYC).", "searches for saddles and their ends with a learned potential, and not DFT (151 atoms): 17 s on one shared H100.", "rev-vdW-DF2 force constants of an adsorbate by finite differences in our DFT code, 6 runs (151 atoms): 1,812 to 4,891 s each on 16 vCPUs (AMD EPYC, Intel Xeon)."]}